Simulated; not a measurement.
{"series": "Wet etching of Si(NH₂)₂(OH)–NHSiH₃, with no further water molecules", "what_changes": "the etchant", "about": "These values are gathered from the members' own records, and the series may have further members that aren't given here. A pair of members is compared in the methods that have both. The methods disagree on it if two put it in opposite orders, each by more than any stated margin, and it's otherwise too close to tell if one is within that margin. Signs are counted likewise. A percentage is null where the mean size is within the margin. Agreement between methods doesn't show that they're right.", "quantities": [{"quantity": "the free-energy barrier at 25 °C, in kJ/mol, as the largest rise from the separate reactants, their complex or an intermediate", "methods_and_checks": ["Each cluster is a free molecule, whose name gives the bond that breaks after a dash, or as atoms 1 and 2 of its SMILES, and one step's rate isn't a film's etch rate. The functionals' values are def2-TZVPD single points by PySCF 2.15.1, in SMD water unless another continuum is named, on B3LYP-D4's structures, which a learned potential proposed, and with B3LYP-D4's vibrations. Any CCSD(T) is Psi4 1.11's DLPNO, with MP2's correction to the basis limit and ωB97M-V's solvation. The separate reactants are the cluster alone, and the etchant with its waters, each at 1 mol/L but for water, which is pure. Every method's barrier is along the path whose top is the lowest found by ωB97M-V, though it may start from a minimum beside that path, and every method's highest free energy is on that same path, which needn't be the lowest by the other methods. These calculations missed their check against measurements. ωB97M-V's barriers are 13 kJ/mol (17%) off on average for molecules in water, and order 49 of 53 clearly different pairs rightly, but its differences are about as far off as the measured ones are large. Against films' etch rates it's 27 kJ/mol (30%) off for Si, Ge and their compounds, and 44 (54%) too low for metals' oxides. It orders only 24 of 35 clear pairs of films rightly, and wrongly makes nitride faster than silica in dilute HF, and Ge slower than Si in H₂O₂.", {"for": ["OH⁻", "H₃O⁺ (hydrolysis)", "F⁻", "HF₂⁻"], "about": "The continuum alone hydrates a small ion too weakly, so with few waters the separate reactants lie too high, by tens of kJ/mol where there are none, and the levels above them are too low. The barrier can still be much higher, with so little water to carry a proton or hydrate the group that leaves."}, {"for": ["OH⁻", "H₃O⁺ (hydrolysis)"], "about": "Water's own path also runs in such a bath, so a barrier above water's doesn't mean that this etchant slows the step."}]}, {"quantity": "the path's highest free energy above the separate reactants at 25 °C, in kJ/mol", "methods_and_checks": ["Each cluster is a free molecule, whose name gives the bond that breaks after a dash, or as atoms 1 and 2 of its SMILES, and one step's rate isn't a film's etch rate. The functionals' values are def2-TZVPD single points by PySCF 2.15.1, in SMD water unless another continuum is named, on B3LYP-D4's structures, which a learned potential proposed, and with B3LYP-D4's vibrations. Any CCSD(T) is Psi4 1.11's DLPNO, with MP2's correction to the basis limit and ωB97M-V's solvation. The separate reactants are the cluster alone, and the etchant with its waters, each at 1 mol/L but for water, which is pure. Every method's barrier is along the path whose top is the lowest found by ωB97M-V, though it may start from a minimum beside that path, and every method's highest free energy is on that same path, which needn't be the lowest by the other methods. These calculations missed their check against measurements. ωB97M-V's barriers are 13 kJ/mol (17%) off on average for molecules in water, and order 49 of 53 clearly different pairs rightly, but its differences are about as far off as the measured ones are large. Against films' etch rates it's 27 kJ/mol (30%) off for Si, Ge and their compounds, and 44 (54%) too low for metals' oxides. It orders only 24 of 35 clear pairs of films rightly, and wrongly makes nitride faster than silica in dilute HF, and Ge slower than Si in H₂O₂.", {"for": ["OH⁻", "H₃O⁺ (hydrolysis)", "F⁻", "HF₂⁻"], "about": "The continuum alone hydrates a small ion too weakly, so with few waters the separate reactants lie too high, by tens of kJ/mol where there are none, and the levels above them are too low. The barrier can still be much higher, with so little water to carry a proton or hydrate the group that leaves."}, {"for": ["OH⁻", "H₃O⁺ (hydrolysis)"], "about": "Water's own path also runs in such a bath, so a barrier above water's doesn't mean that this etchant slows the step."}], "members": [{"member": "water", "ωB97M-V": 95.1, "PBE0-D3(BJ)": 90.8, "r²SCAN-D4": 86.2, "LC-ωPBE-D3(BJ)": 94.0, "CCSD(T)": 103.0, "ωB97M-V in C-PCM": 107.3}, {"member": "OH⁻", "ωB97M-V": 40.6, "PBE0-D3(BJ)": 39.8, "r²SCAN-D4": 31.7, "LC-ωPBE-D3(BJ)": 51.5, "CCSD(T)": 40.6, "ωB97M-V in C-PCM": 10.8}, {"member": "H₃O⁺ (hydrolysis)", "ωB97M-V": -11.0, "PBE0-D3(BJ)": -26.8, "r²SCAN-D4": -27.7, "LC-ωPBE-D3(BJ)": -21.0, "CCSD(T)": -8.8, "ωB97M-V in C-PCM": -36.7}, {"member": "HF", "ωB97M-V": 42.8, "PBE0-D3(BJ)": 35.2, "r²SCAN-D4": 22.6, "LC-ωPBE-D3(BJ)": 40.4, "CCSD(T)": 47.3, "ωB97M-V in C-PCM": 54.1}, {"member": "F⁻", "ωB97M-V": 44.1, "PBE0-D3(BJ)": 42.7, "r²SCAN-D4": 30.1, "LC-ωPBE-D3(BJ)": 60.5, "CCSD(T)": 38.5, "ωB97M-V in C-PCM": 45.1}, {"member": "HF₂⁻", "ωB97M-V": 58.8, "PBE0-D3(BJ)": 65.2, "r²SCAN-D4": 55.4, "LC-ωPBE-D3(BJ)": 67.9, "CCSD(T)": 64.8, "ωB97M-V in C-PCM": 63.4}, {"member": "H₃PO₄", "ωB97M-V": -6.1, "PBE0-D3(BJ)": -11.1, "r²SCAN-D4": -12.1, "LC-ωPBE-D3(BJ)": -11.2, "CCSD(T)": -1.7, "ωB97M-V in C-PCM": 5.4}], "agreement": {"margin": 4.0, "all methods": {"on_each_member's_sign": {"agree": 6, "disagree": 1}, "on_each_pair's_order": {"agree": 18, "disagree": 2, "too_close_to_tell": 1}}, "PBE0-D3(BJ) against ωB97M-V": {"on_each_member's_sign": {"agree": 7, "disagree": 0}, "on_each_pair's_order": {"agree": 18, "disagree": 0, "too_close_to_tell": 3}, "mean_difference": -4.07, "mean_absolute_difference_as_percent_of_the_mean_size": 13.8, "mean_absolute_difference_in_changes_between_members_as_percent_of_their_mean_size": 18.6}, "r²SCAN-D4 against ωB97M-V": {"on_each_member's_sign": {"agree": 7, "disagree": 0}, "on_each_pair's_order": {"agree": 18, "disagree": 0, "too_close_to_tell": 3}, "mean_difference": -11.2, "mean_absolute_difference_as_percent_of_the_mean_size": 26.2, "mean_absolute_difference_in_changes_between_members_as_percent_of_their_mean_size": 17.0}, "LC-ωPBE-D3(BJ) against ωB97M-V": {"on_each_member's_sign": {"agree": 7, "disagree": 0}, "on_each_pair's_order": {"agree": 18, "disagree": 0, "too_close_to_tell": 3}, "mean_difference": 2.54, "mean_absolute_difference_as_percent_of_the_mean_size": 18.4, "mean_absolute_difference_in_changes_between_members_as_percent_of_their_mean_size": 27.2}, "CCSD(T) against ωB97M-V": {"on_each_member's_sign": {"agree": 6, "disagree": 0, "too_close_to_tell": 1}, "on_each_pair's_order": {"agree": 18, "disagree": 0, "too_close_to_tell": 3}, "mean_difference": 2.77, "mean_absolute_difference_as_percent_of_the_mean_size": 10.3, "mean_absolute_difference_in_changes_between_members_as_percent_of_their_mean_size": 12.1}, "ωB97M-V in C-PCM against ωB97M-V": {"on_each_member's_sign": {"agree": 6, "disagree": 1}, "on_each_pair's_order": {"agree": 18, "disagree": 0, "too_close_to_tell": 3}, "mean_difference": -2.13, "mean_absolute_difference_as_percent_of_the_mean_size": 32.2, "mean_absolute_difference_in_changes_between_members_as_percent_of_their_mean_size": 46.7}}}, {"quantity": "the free energy of the whole reaction with the neutral reagent, between separate molecules with no explicit water at 25 °C, in kJ/mol", "methods_and_checks": ["Each cluster is a free molecule, whose name gives the bond that breaks after a dash, or as atoms 1 and 2 of its SMILES, and one step's rate isn't a film's etch rate. The functionals' values are def2-TZVPD single points by PySCF 2.15.1, in SMD water unless another continuum is named, on B3LYP-D4's structures, which a learned potential proposed, and with B3LYP-D4's vibrations. Any CCSD(T) is Psi4 1.11's DLPNO, with MP2's correction to the basis limit and ωB97M-V's solvation. The separate reactants are the cluster alone, and the etchant with its waters, each at 1 mol/L but for water, which is pure.", "Against eight measured equilibria, ωB97M-V's net reactions are 28 kJ/mol (109%) too favourable for the four in which HF replaces a borate's OH, and 6 (47%) off on average for the rest.", {"for": ["HF"], "about": "Against the NBS tables (Wagman et al., J. Phys. Chem. Ref. Data 11, Suppl. 2, 1982), ωB97M-V in SMD hydrates a lone HF 14 kJ/mol (43%) too weakly, and a water 4 kJ/mol (16%) too strongly, which by itself makes the side with HF too high."}], "members": [{"member": "water", "ωB97M-V": -39.7, "PBE0-D3(BJ)": -37.1, "r²SCAN-D4": -42.0, "LC-ωPBE-D3(BJ)": -36.2, "CCSD(T)": -38.1, "ωB97M-V in C-PCM": -42.7}, {"member": "HF", "ωB97M-V": -82.7, "PBE0-D3(BJ)": -78.6, "r²SCAN-D4": -87.0, "LC-ωPBE-D3(BJ)": -78.6, "CCSD(T)": -80.7, "ωB97M-V in C-PCM": -83.0}, {"member": "H₃PO₄", "note": "The form of N[Si](N)(O)OP(=O)(O)O that is used has NH₃(Si) and O(P) in place of the named form's NH₂(Si) and OH(P), since none was found that is clearly lower by ωB97M-V.", "ωB97M-V": -62.8, "PBE0-D3(BJ)": -65.2, "r²SCAN-D4": -69.1, "LC-ωPBE-D3(BJ)": -65.9, "CCSD(T)": -62.4, "ωB97M-V in C-PCM": -55.9}], "agreement": {"margin": 4.0, "all methods": {"on_each_member's_sign": {"agree": 3, "disagree": 0}, "on_each_pair's_order": {"agree": 3, "disagree": 0}}, "PBE0-D3(BJ) against ωB97M-V": {"on_each_member's_sign": {"agree": 3, "disagree": 0}, "on_each_pair's_order": {"agree": 3, "disagree": 0}, "mean_difference": 1.43, "mean_absolute_difference_as_percent_of_the_mean_size": 4.9, "mean_absolute_difference_in_changes_between_members_as_percent_of_their_mean_size": 15.1}, "r²SCAN-D4 against ωB97M-V": {"on_each_member's_sign": {"agree": 3, "disagree": 0}, "on_each_pair's_order": {"agree": 3, "disagree": 0}, "mean_difference": -4.3, "mean_absolute_difference_as_percent_of_the_mean_size": 7.0, "mean_absolute_difference_in_changes_between_members_as_percent_of_their_mean_size": 9.3}, "LC-ωPBE-D3(BJ) against ωB97M-V": {"on_each_member's_sign": {"agree": 3, "disagree": 0}, "on_each_pair's_order": {"agree": 3, "disagree": 0}, "mean_difference": 1.5, "mean_absolute_difference_as_percent_of_the_mean_size": 5.8, "mean_absolute_difference_in_changes_between_members_as_percent_of_their_mean_size": 16.7}, "CCSD(T) against ωB97M-V": {"on_each_member's_sign": {"agree": 3, "disagree": 0}, "on_each_pair's_order": {"agree": 3, "disagree": 0}, "mean_difference": 1.33, "mean_absolute_difference_as_percent_of_the_mean_size": 2.2, "mean_absolute_difference_in_changes_between_members_as_percent_of_their_mean_size": 3.7}, "ωB97M-V in C-PCM against ωB97M-V": {"on_each_member's_sign": {"agree": 3, "disagree": 0}, "on_each_pair's_order": {"agree": 3, "disagree": 0}, "mean_difference": 1.2, "mean_absolute_difference_as_percent_of_the_mean_size": 5.5, "mean_absolute_difference_in_changes_between_members_as_percent_of_their_mean_size": 23.0}}}]}